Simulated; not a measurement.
{"formula": "Ca3AsCl3", "space_group": "Pm-3m", "property": "point defect", "of": {"defect": "Se on As's site"}, "method": {"name": "HSE06 supercell at one k-point, with the atoms held where r²SCAN+rVV10 left them after a search in PBEsol, and corrected for its size", "program": "VASP 6.6.1, with our DFT code for the band gap and the permittivities, and pydefect 0.10.1 for the correction", "known_error": "Twenty donors' levels were 0.13 eV from measured ones on average, but the eight deeper than 0.1 eV were 0.3 off and the worst 1.2."}, "notes": ["A DX centre isn't ruled out, since the search has missed that deep state of charge −1 in other such donors. Only the nearest neighbours are listed, so longer bonds may be left out.", "The remaining notes are on the crystal's structure and ground state.", "The gap in r²SCAN+rVV10 is typically 20 to 30% too narrow, by our tests."], "caution": "Some of these results are doubtful; see the notes after them.", "values": {"host_band_gap_eV": 2.73, "stable_charges": [1, 0], "transition_levels": [{"charges": "+1/0", "above_valence_band_eV": 2.63, "below_conduction_band_eV": 0.1, "kind": "shallow donor"}]}, "structure": {"cell": {"a": 5.716}, "sites": [["Ca", "3c", 0, 0.5, 0.5], ["As", "1b", 0.5, 0.5, 0.5], ["Cl", "3d", 0.5, 0, 0]], "relaxed_in": "r²SCAN+rVV10", "starting_structure": "a calculated one from the Materials Project"}, "ground_state": {"method": "r²SCAN+rVV10", "program": "our DFT code", "energy_above_hull_meV_per_atom": 0, "magnetic_order": "none"}, "notes_on_the_results": {"notes": ["Charges from +1 to −1 were calculated, in a supercell of 56 atoms whose images lie 11.4 Å apart. There, at one k-point, VASP relaxed seven defect structures with PBEsol, and then, with r²SCAN+rVV10, the best at each charge that the defect held. A relaxation stops, often at its first step in the second functional, once it is predicted to gain under 4 meV more in the first or 8 meV in the second, and that gain is counted. One that runs out of steps may have up to 50 meV left. The size correction (after Kumagai and Oba) uses a static permittivity of 9.4.", "VASP then ran HSE06 on two of the defect's structures and on the perfect cell, with the atoms held. Those are the states that were stable in r²SCAN or might become so, and the hybrid hasn't tested any other charge. The valence-band top is the perfect cell's highest level, moved by r²SCAN's step from its k-point to the true top, and the gap of 2.7 eV is HSE06's by our DFT code.", "As the Fermi level rises through the gap, the defect's charge goes from +1 to 0. (+1/0) is shallow: no deeper state of its electron was found, and a hydrogen-like model with a calculated band mass of 0.65 free-electron masses binds it by roughly 0.1 eV. No negative state was found to be stable in the gap.", "Counting from the valence-band top, the study from r²SCAN+rVV10's energies, in the same gap, has (+1/0) shallow, about 0.1 eV from its own band's edge by a hydrogen-like model.", "At a charge of +1, it has 6 Ca at 2.91 Å, where As had 6 Ca at 2.86 Å.", "A shallow level's depth isn't the hybrid's own, since the model takes its mass and permittivity from the study in r²SCAN. HSE06 often makes so wide a gap too narrow, by a few tenths of an eV or, in the widest, by over 2 eV, so levels may lie further from one edge or both than is given, and one just inside the true gap may be missed."]}, "run_times": {"this_property": ["Our DFT code, r²SCAN single point, 2 runs (7 atoms): 3 s (54 k-points) and 5 s (256 k-points) on 4 vCPUs (Intel Xeon).", "Our DFT code, r²SCAN single point with band energies, 3 runs (7 atoms): from 3 s (54 k-points, bands at 3 k-points) to 6 s (54 k-points, bands at 36 k-points) on 4 vCPUs (Intel Xeon), summing to 13 s.", "Our DFT code, HSE06 single point (7 atoms, 54 k-points): 40 s on 16 vCPUs (Intel Xeon).", "Our DFT code, r²SCAN DFPT Γ-point phonons, permittivity and Born charges with their ground state (7 atoms, 5×5×5 k-mesh, 6×6×6 k-mesh for the field's response in a reduced basis): 52 s on 16 vCPUs (Intel Xeon).", "pydefect, finite-size charge corrections, 9 runs: 2 to 3 s each on 4 vCPUs (AMD EPYC), summing to 19 s.", "Its runs, timed or not, include those on the perfect crystal, and the semilocal search for the defect's structures."]}}